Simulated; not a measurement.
{"formula": "BaSi2S5", "space_group": "Fd-3m", "property": "band gap under pressure", "method": {"name": "r²SCAN+rVV10, from cells of slightly less and more volume with the shape and atoms relaxed, at 0 K", "program": "dft", "known_error": "In our tests of r²SCAN on nine mostly stiff crystals without moments, the gap's dE/d ln V was on average 1.0 eV from the measured one and its dE/dP 7 meV per GPa, though a soft crystal's error per GPa can be many times that."}, "notes": ["The remaining notes are on the crystal's structure and ground state.", "The gap in r²SCAN+rVV10 is typically 20 to 30% too narrow, by our tests."], "caution": "Some of these results are doubtful; see the notes after them.", "structure": {"origin_choice": 2, "cell": {"a": 14.706}, "sites": [["Ba", "16c", 0, 0, 0], ["Si", "32e", 0.2928, 0.2928, 0.2928], ["S", "32e", 0.2117, 0.2117, 0.2117], ["S", "48f", 0.4548, 0.125, 0.125]], "relaxed_in": "r²SCAN+rVV10", "starting_structure": "a guess, made by putting other elements into another crystal's structure, and relaxing or resizing it with learned potentials"}, "values": {"gap_slope_with_pressure_meV_per_GPa": -24.0, "gap_slope_with_log_volume_eV": 0.85, "least_direct_gap_slope_with_log_volume_eV": 0.34, "hydrostatic_bulk_modulus_GPa": 35.6}, "ground_state": {"method": "r²SCAN+rVV10", "program": "dft", "energy_above_hull_meV_per_atom": 0, "band_gap_eV": 3.03, "magnetic_order": "none"}, "notes_on_the_results": {"notes": ["With 2% less and more volume (steps of 0.02 in ln V), and the shape and atoms relaxed, the pressure changes by +0.75 and −0.68 GPa, which is a bulk modulus of 35.6 GPa.", "The r²SCAN+rVV10 gap changes by −20 meV when squeezed and by +14 meV when stretched, so dE/d ln V is 0.85 eV and dE/dP is −24.0 meV per GPa.", "The least direct gap changes by −9 meV when squeezed and by +5 meV when stretched, so its dE/d ln V is 0.34 eV and its dE/dP is −9.7 meV per GPa. The two sides differ, so that slope is rough.", "A slope of under 1 eV in the volume is within the method's error, so even its sign is unsure."]}, "run_times": {"this_property": ["r²SCAN+rVV10 relaxation in a fixed cell, 3 runs (32 atoms, 4×4×4 k-mesh): from 12 s (1 step) to 33 s (5 steps) on 16 vCPUs (AMD EPYC), summing to 70 s.", "r²SCAN+rVV10 single point with band energies, 3 runs (32 atoms, 16 k-points, bands at 16 k-points): 10 to 13 s each on 16 vCPUs (AMD EPYC), summing to 35 s.", "Together these used 28 vCPU-minutes."]}}